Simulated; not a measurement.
{"series": "A molecule breaks one of a surface atom's bonds (the etchant: HCl; the proton's relay: NH₃; the surface: β-Si₃N₄(0001) with 6.0 NH₂ and 6.0 NH per nm²; the site: 1; the atom's end groups at first: F; the kind of bond: one to the solid; the earlier steps' gas: HF)", "what_changes": "the number of earlier steps on that atom", "about": "These values are gathered from the members' own records, and the series may have further members that aren't given here. A pair of members is compared in the methods that have both. The methods disagree on it if two put it in opposite orders, each by more than any stated margin, and it's otherwise too close to tell if one is within that margin. Signs are counted likewise. A percentage is null where the mean size is within the margin. Agreement between methods doesn't show that they're right.", "quantities": [{"quantity": "the barrier from the lowest earlier minimum on the surface to the saddle, in eV"}, {"quantity": "the largest rise on the whole way from the reactants to the products, any desorption included, in eV"}, {"quantity": "the saddle's energy from the gas, in eV"}, {"quantity": "the adsorption energy, in eV", "methods_and_checks": ["Plane-wave PAW DFT on slabs in VASP 6.6.1, with no zero-point terms. A learned potential proposed the structures, r²SCAN+rVV10 converged them, and any other method is a single point on those. Where 17 saddles from the same search were set against experiments, mostly for small molecules on silicon and metals, r²SCAN+rVV10's energy from the gas was off by 0.38 eV on average (70% of their mean size), and too low in 16. Against seven measured activation energies of eliminations from silanes, halodisilanes and germanes in the gas, r²SCAN+rVV10 with zero-point terms was off by 0.18 eV on average (8%), and missed our mark on the changes between like reactions (0.28 eV off, or about 100% of their mean size). On those molecules ωB97M-V (7%) and CCSD(T) (5%) met our marks. The highest step of one atom's removal didn't predict the measured activation energies of eight whole etches of Si and SiO₂, and missed our mark. Three of those, all by halogens or their atoms, had a stage for which no path to a stable product was found, and the other five were off by 0.8 eV on average (about 80%). These checks, and any counts of repeated searches, are from calculations in our DFT code, another code. The quickest 26 of 28 steps that were searched afresh in both codes had the same sort of outcome, though in one a search found only a part of the path. Their r²SCAN+rVV10 barriers and other energies differed by a mean 0.018 eV (under 2%), and by at most 0.05 eV but for two reaction energies (0.13 and 0.28 eV), whose searches probably found different products. The other 2 weren't compared. RPBE has no dispersion term, so can put a state that dispersion binds, as it does a large adsorbed molecule, far too high. The methods' agreement is therefore also counted without it. A value “on a cluster” is a hybrid's on the slab, corrected to the named method on a cluster that is cut from it, and so isn't independent of that hybrid's."], "agreement": {"margin": 0.03, "all methods but CCSD(T) on a cluster and RPBE and ωB97M-V on a cluster": {"on_each_pair's_order": {"agree": 0, "disagree": 0, "too_close_to_tell": 3}}, "all methods": {"on_each_pair's_order": {"agree": 0, "disagree": 1, "too_close_to_tell": 2}}, "HSE06-D3(BJ) against r²SCAN+rVV10": {"on_each_pair's_order": {"agree": 0, "disagree": 0, "too_close_to_tell": 3}, "mean_difference": 0.02, "mean_absolute_difference_as_percent_of_the_mean_size": 1.5}, "rev-vdW-DF2 against r²SCAN+rVV10": {"on_each_pair's_order": {"agree": 0, "disagree": 0, "too_close_to_tell": 3}, "mean_difference": 0.133, "mean_absolute_difference_as_percent_of_the_mean_size": 7.7}, "RPBE against r²SCAN+rVV10": {"on_each_pair's_order": {"agree": 0, "disagree": 0, "too_close_to_tell": 3}, "mean_difference": 1.04, "mean_absolute_difference_as_percent_of_the_mean_size": 60.2}, "ωB97M-V on a cluster against r²SCAN+rVV10": {"on_each_pair's_order": {"agree": 0, "disagree": 0, "too_close_to_tell": 3}, "mean_difference": 0.153, "mean_absolute_difference_as_percent_of_the_mean_size": 8.9}, "CCSD(T) on a cluster against r²SCAN+rVV10": {"on_each_pair's_order": {"agree": 0, "disagree": 0, "too_close_to_tell": 1}, "mean_difference": 0.245, "mean_absolute_difference_as_percent_of_the_mean_size": 14.2}}}, {"quantity": "the reaction energy, in eV", "methods_and_checks": ["Plane-wave PAW DFT on slabs in VASP 6.6.1, with no zero-point terms. A learned potential proposed the structures, r²SCAN+rVV10 converged them, and any other method is a single point on those. Where 17 saddles from the same search were set against experiments, mostly for small molecules on silicon and metals, r²SCAN+rVV10's energy from the gas was off by 0.38 eV on average (70% of their mean size), and too low in 16. Against seven measured activation energies of eliminations from silanes, halodisilanes and germanes in the gas, r²SCAN+rVV10 with zero-point terms was off by 0.18 eV on average (8%), and missed our mark on the changes between like reactions (0.28 eV off, or about 100% of their mean size). On those molecules ωB97M-V (7%) and CCSD(T) (5%) met our marks. The highest step of one atom's removal didn't predict the measured activation energies of eight whole etches of Si and SiO₂, and missed our mark. Three of those, all by halogens or their atoms, had a stage for which no path to a stable product was found, and the other five were off by 0.8 eV on average (about 80%). These checks, and any counts of repeated searches, are from calculations in our DFT code, another code. The quickest 26 of 28 steps that were searched afresh in both codes had the same sort of outcome, though in one a search found only a part of the path. Their r²SCAN+rVV10 barriers and other energies differed by a mean 0.018 eV (under 2%), and by at most 0.05 eV but for two reaction energies (0.13 and 0.28 eV), whose searches probably found different products. The other 2 weren't compared. RPBE has no dispersion term, so can put a state that dispersion binds, as it does a large adsorbed molecule, far too high. The methods' agreement is therefore also counted without it. A value “on a cluster” is a hybrid's on the slab, corrected to the named method on a cluster that is cut from it, and so isn't independent of that hybrid's."], "agreement": {"margin": 0.03, "all methods but CCSD(T) on a cluster and RPBE and ωB97M-V on a cluster": {"on_each_pair's_order": {"agree": 3, "disagree": 0}}, "all methods": {"on_each_pair's_order": {"agree": 3, "disagree": 0}}, "HSE06-D3(BJ) against r²SCAN+rVV10": {"on_each_pair's_order": {"agree": 3, "disagree": 0}, "mean_difference": 0.0467, "mean_absolute_difference_as_percent_of_the_mean_size": 7.8}, "rev-vdW-DF2 against r²SCAN+rVV10": {"on_each_pair's_order": {"agree": 3, "disagree": 0}, "mean_difference": 0.0133, "mean_absolute_difference_as_percent_of_the_mean_size": 8.9}, "RPBE against r²SCAN+rVV10": {"on_each_pair's_order": {"agree": 3, "disagree": 0}, "mean_difference": 0.08, "mean_absolute_difference_as_percent_of_the_mean_size": 78.2}, "CCSD(T) on a cluster against r²SCAN+rVV10": {"on_each_pair's_order": {"agree": 1, "disagree": 0}, "mean_difference": 0.065, "mean_absolute_difference_as_percent_of_the_mean_size": 22.7}, "ωB97M-V on a cluster against r²SCAN+rVV10": {"on_each_pair's_order": {"agree": 1, "disagree": 0}, "mean_difference": 0.045, "mean_absolute_difference_as_percent_of_the_mean_size": 12.0}}}]}